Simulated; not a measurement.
{"formula": "KLiPuCl6", "space_group": "P-31c", "property": "orbital make-up of the electronic states", "method": {"name": "r²SCAN+U (U = 1 eV on Pu), with Löwdin's projections of the states", "program": "dft", "known_error": "We haven't tested it with a U on an f shell, and without a U another choice of orbitals often changes a share by 10 to 60% of itself, and typically moves a centre by 0.1 eV, or by 0.3 for an early metal's d and 0.7 for a metal's p."}, "notes": ["The DFT code projects the states on free atoms' orbitals, made orthogonal by Löwdin's method, and our own script averages over energy, so counts and shares are approximate.", "A shell's centre is the mean energy of the middle 80% of its filled states, over all its element's atoms, and its marks are the means around their 10% and 90% points. Its count includes its share of the bonds, so a formally empty shell has one too.", "Energies are from the valence-band top, and states are counted down to −12 eV, or −17 for K 3p, Pu 6d and Cl 3p. A shell may have gaps between its marks, so its centre is a mean and needn't be a level. Weight in a distant band can pull a mark far out, and the centre too.", "The U lowers the filled states of the shell that it acts on and raises the empty ones, so these figures depend on its size.", "In reality the 5f states of Pu are much changed by spin–orbit coupling and by correlation, which are left out, so their figures are only a rough guide.", "The shares of the highest filled and the lowest empty state are means over any states that are degenerate with them. Those within 0.3 eV can differ, since a flatter band nearby can outweigh that state.", "The rest of the states lies in shells that aren't named, such as most elements' outer s, or in no orbital, as between the atoms. Most metals' empty p shells aren't projected on, so their neighbours' counts and shares take in part of that weight.", "The d shell of Pu is wide enough to take in part of the neighbours' states, so its weight in the filled states can be too high.", "The remaining notes are on the crystal's structure and ground state.", "r²SCAN+U can choose the wrong magnetic order, or give one to a crystal that really has none."], "caution": "The crystal's structure or ground state is in some doubt; see the notes after the results.", "structure": {"cell": {"a": 6.741, "c": 13.667}, "sites": [["K", "2b", 0, 0, 0], ["Li", "2c", "1/3", "2/3", 0.25], ["Pu", "2d", "2/3", "1/3", 0.25], ["Cl", "12i", -0.0024, 0.3637, 0.6429]], "relaxed_in": "r²SCAN+U (U = 1 eV on Pu)", "starting_structure": "a calculated one from the Alexandria database"}, "values": {"filled_shells": {"K 3p": {"electrons_per_atom": 6.0, "centre_eV": -11.32, "lower_mark_eV": -11.4, "upper_mark_eV": -11.3}, "Pu 6d": {"electrons_per_atom": 2.2, "centre_eV": null, "lower_mark_eV": null, "upper_mark_eV": -1.5}, "Pu 5f": {"electrons_per_atom": 4.8, "centre_eV": -1.51, "lower_mark_eV": -2.2, "upper_mark_eV": -0.3}, "Cl 3p": {"electrons_per_atom": 5.4, "centre_eV": -1.36, "lower_mark_eV": -2.5, "upper_mark_eV": -0.5}}, "shares_within_0.3_eV_of_the_valence_band_top_percent": {"Cl 3p": 64, "Pu 5f": 34, "the rest": 2}, "shares_within_0.3_eV_of_the_conduction_band_bottom_percent": {"Pu 5f": 84, "Cl 3p": 14, "the rest": 2}, "shares_of_the_highest_filled_state_percent": {"Cl 3p": 62, "Pu 5f": 36, "the rest": 1}, "shares_of_the_lowest_empty_state_percent": {"Pu 5f": 92, "Cl 3p": 6, "the rest": 1}, "other_spins_edge_below_the_valence_band_top_eV": 0.49, "other_spins_edge_above_the_conduction_band_bottom_eV": 1.07, "top_and_bottom_have_opposite_spins": false}, "ground_state": {"method": "r²SCAN+U", "program": "dft", "energy_above_hull_meV_per_atom": 0, "magnetic_order": "ferromagnetic", "kind_of_order_is_decided_in_this_method": false}, "notes_on_the_results": {"notes": ["Part of Pu 6d lies far down, among the s bands, which pull its lower mark down to −13.7 eV, and can pull its centre too, which comes out at −4.71 eV, so neither is given as a value.", "The highest energy at which K 3p holds most of the states is −11.26 eV, and the next band begins 8.50 eV above that.", "The remaining notes are on the crystal's structure and ground state.", "The ground state's moments on plutonium are the spins alone, without the orbital moments that spin–orbit coupling brings. The real moments on plutonium, and their order, may be quite different, or they may vanish.", "The magnetic order is undecided, since the lowest states are too close to rank with confidence.", "An order of the f orbitals strains the crystal by up to 0.7% and shifts atoms by up to 0.07 Å, which is averaged out in the structure that is given.", "The electrons with a U may settle in several states, and this is the lowest that a search found in this cell."]}, "run_times": {"this_property": ["r²SCAN+U single point with density of states (18 atoms, 75 k-points, 400-point k-mesh for the density of states, spin-polarised): 5.7 min on 16 vCPUs (Intel Xeon)."]}}